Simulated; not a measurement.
{"formula": "MgSbS2Br", "space_group": "C2/m", "property": "electric field gradients and quadrupole couplings", "method": {"name": "r²SCAN+rVV10", "program": "dft", "known_error": "In our tests on 74 crystals, 83 quadrupole couplings of various elements lay typically 10% from the measured ones, and within 25% four times in five, though small ones can be far off."}, "notes": ["The gradients are for atoms at rest. Vzz is the tensor's principal value of largest size. A coupling is the size of eQVzz/h, for the isotope's tabulated quadrupole moment Q (Stone, IAEA, INDC(NDS)-0833, 2021). A site's number counts its element's sites in the structure's order.", "Spin–orbit coupling is left out, which can move the gradients at and beside Sb. In our tests it moved some heavy elements' by next to nothing, and Bi's in Bi₂Se₃ by over half.", "The remaining notes are on the crystal's structure and ground state.", "The gap in r²SCAN+rVV10 is typically 20 to 30% too narrow, by our tests."], "structure": {"cell": {"a": 12.613, "b": 3.835, "c": 9.605, "beta": 91.29}, "sites": [["Mg", "2a", 0, 0, 0], ["Mg", "2c", 0, 0, 0.5], ["Sb", "4i", 0.2926, 0, 0.1909], ["S", "4i", 0.0736, 0, 0.7568], ["S", "4i", 0.3608, 0, 0.9508], ["Br", "4i", 0.3671, 0, 0.5674]], "relaxed_in": "r²SCAN+rVV10", "starting_structure": "a calculated one, made by putting other elements into a structure from the Materials Project or the Crystallography Open Database and relaxing it with the learned potential PET-OMat"}, "values": {"sites": {"Mg1": {"Vzz_1e21_V_per_m2": -0.83, "asymmetry": 0.27, "isotope": "25Mg", "quadrupole_coupling_size_MHz": 3.98, "highest_NQR_line_MHz": 1.18}, "Mg2": {"Vzz_1e21_V_per_m2": 0.31, "asymmetry": 0.67, "isotope": "25Mg", "quadrupole_coupling_size_MHz": 1.51, "highest_NQR_line_MHz": 0.422}, "Sb": {"Vzz_1e21_V_per_m2": -22.7, "asymmetry": 0.08, "isotope": "121Sb", "quadrupole_coupling_size_MHz": 298, "highest_NQR_line_MHz": 89.3}, "S1": {"Vzz_1e21_V_per_m2": -10.1, "asymmetry": 0.37, "isotope": "33S", "quadrupole_coupling_size_MHz": 16.9, "highest_NQR_line_MHz": 8.64}, "S2": {"Vzz_1e21_V_per_m2": 10.1, "asymmetry": 0.25, "isotope": "33S", "quadrupole_coupling_size_MHz": 17.0, "highest_NQR_line_MHz": 8.58}, "Br": {"Vzz_1e21_V_per_m2": -9.33, "asymmetry": 0.15, "Vzz_axis": "at 81° to its shortest bond (to Mg)", "isotope": "79Br", "quadrupole_coupling_size_MHz": 69.6, "highest_NQR_line_MHz": 34.9}}}, "ground_state": {"method": "r²SCAN+rVV10", "program": "dft", "energy_above_hull_meV_per_atom": 0, "magnetic_order": "none"}, "notes_on_the_results": {"notes": ["By Löwdin's projections, Br's p orbital along the axis of Vzz holds 1.93 electrons, and the two across it 1.88 each on average. These counts move charge from anions to cations, so they compare only between sites with like neighbours, and to about 0.03 electron. In our tests an imbalance of under 0.2 electron followed the gradient poorly."]}, "run_times": {"this_property": ["r²SCAN+rVV10 single point with electric field gradients (10 atoms, 160 k-points): 19 s on 4 vCPUs (Intel Xeon).", "r²SCAN+rVV10 single point (10 atoms, 160 k-points): 26 s on 4 vCPUs (Intel Xeon).", "Together these used 3.0 vCPU-minutes."]}}